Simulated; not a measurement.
{"formula": "Mg3Ni8Sn", "space_group": "R3m", "property": "plasma frequency and Fermi velocity", "method": {"name": "r²SCAN", "program": "The DFT code and BoltzTraP2 26.3.1", "known_error": "In our tests on 28 metals, its plasma frequencies missed the measured ones by 13% in the median and were mostly too high, most of all in the magnets Fe and FeSn, at 1.7 and 2.6 times the measured."}, "notes": ["BoltzTraP2 interpolated the bands from 1030 irreducible k-points. The sums over the Fermi surface are at 300 K, without spin–orbit coupling. The plasma frequency is Drude's, unscreened. All electrons are taken to have one mean free path λ, which isn't calculated. Correlations that make electrons heavier are left out."], "values": {"plasma_frequency_eV": 3.9, "rms_fermi_velocity_1e5_m_per_s": 2.94, "resistivity_times_mean_free_path_1e-16_ohm_m2": 9.85, "lowest_plasma_frequency_eV": 3.85, "highest_plasma_frequency_eV": 3.92, "resistivity_times_mean_free_path_along_best_axis_1e-16_ohm_m2": 9.77, "resistivity_times_mean_free_path_along_worst_axis_1e-16_ohm_m2": 10.0}, "structure": {"cell": {"a": 4.791, "c": 23.507}, "sites": [["Mg", "3a", 0, 0, 0], ["Mg", "3a", 0, 0, 0.1238], ["Mg", "3a", 0, 0, 0.4959], ["Ni", "3a", 0, 0, 0.3107], ["Ni", "3a", 0, 0, 0.8102], ["Ni", "9b", 0.1661, 0.8339, 0.8936], ["Ni", "9b", 0.1673, 0.8327, 0.3939], ["Sn", "3a", 0, 0, 0.6217]], "relaxed_in": "r²SCAN", "starting_structure": "a calculated one from the Alexandria database"}, "ground_state": {"method": "r²SCAN", "program": "dft", "energy_above_hull_meV_per_atom": 39, "magnetic_order": "none"}, "notes_on_the_results": {"notes": ["The plasma frequency is 3.92 eV in the ab plane and 3.85 along c, with a root mean square of 3.90. On their own k-mesh, these sums have 0.88 states per eV and atom at the Fermi level.", "The resistivity times λ is 9.77 × 10⁻¹⁶ Ω m² in the ab plane and 10.0 along c, with a harmonic mean of 9.85."]}, "run_times": {"this_property": ["r²SCAN single point with band energies (12 atoms, 256 k-points, bands at 58 k-points): 17 s on 4 vCPUs (AMD EPYC).", "r²SCAN single point with band energies, 8 runs (12 atoms, 256 k-points): from 19 s (bands at 343 k-points) to 58 s (bands at 320 k-points) on 16 vCPUs, summing to 4.9 min.", "BoltzTraP2, band interpolation and Boltzmann transport, 4 runs (12 atoms): from 4 s (9 bands, 58 irreducible k-points) to 12 s (10 bands, 1,030 irreducible k-points) on 4 vCPUs (AMD EPYC), summing to 27 s.", "Together these used 81 vCPU-minutes."]}}